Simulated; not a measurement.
{"formula": "Tl2GeS3", "space_group": "C2/m", "property": "orbital make-up of the electronic states", "method": {"name": "r²SCAN+rVV10, with Löwdin's projections of the states", "program": "our DFT code", "known_error": "In our tests on 61 crystals, our DFT code and VASP agreed within 0.05 eV on a centre and 1 point on a share nine times in ten, but another choice of orbitals often changes a share by 10 to 60% of itself, and typically moves a centre by 0.1 eV, or by 0.3 for an early metal's d and 0.7 for a metal's p."}, "notes": ["Our DFT code projects the states on free atoms' orbitals, made orthogonal by Löwdin's method, and our own script averages over energy, so counts and shares are approximate.", "A shell's centre is the mean energy of the middle 80% of its filled states, over all its element's atoms, and its marks are the means around their 10% and 90% points. Its count includes its share of the bonds, so a formally empty shell has one too.", "Energies are from the valence-band top, and states are counted down to −17 eV. A shell may have gaps between its marks, so its centre is a mean and needn't be a level. Weight in a distant band can pull a mark far out, and the centre too.", "The shares of the highest filled and the lowest empty state are means over any states that are degenerate with them. Those within 0.3 eV can differ, since a flatter band nearby can outweigh that state.", "The rest of the states lies in shells that aren't named, such as most elements' outer s, or in no orbital, as between the atoms.", "These states are calculated without spin–orbit coupling, which would split Tl 6p.", "The remaining notes are on the crystal's structure and ground state.", "Without spin–orbit coupling, a narrow gap in r²SCAN+rVV10 of a compound of Sb, Te, Hg or Tl can be too wide as well as too narrow.", "With spin–orbit coupling a gap in r²SCAN+rVV10 is usually too narrow, so it needn't be nearer the real one than the gap without."], "caution": "The crystal's structure or ground state is in some doubt; see the notes after the results.", "values": {"filled_shells": {"Tl 6s": {"electrons_per_atom": 1.8, "centre_eV": -4.25, "lower_mark_eV": -6.3, "upper_mark_eV": -1.0}, "Tl 6p": {"electrons_per_atom": 1.0, "centre_eV": null, "lower_mark_eV": null, "upper_mark_eV": -1.1}, "Ge 4s": {"electrons_per_atom": 1.2, "centre_eV": -10.22, "lower_mark_eV": -14.6, "upper_mark_eV": -6.6}, "Ge 4p": {"electrons_per_atom": 2.2, "centre_eV": null, "lower_mark_eV": null, "upper_mark_eV": -3.0}, "S 3p": {"electrons_per_atom": 4.5, "centre_eV": -2.54, "lower_mark_eV": -6.0, "upper_mark_eV": -0.7}}, "shares_within_0.3_eV_of_the_valence_band_top_percent": {"S 3p": 71, "Tl 6s": 20, "Tl 6p": 6, "Ge 4s": 1, "Ge 4p": 1, "the rest": 2}, "shares_within_0.3_eV_of_the_conduction_band_bottom_percent": {"Tl 6p": 49, "S 3p": 18, "Ge 4s": 17, "Ge 4p": 7, "Tl 6s": 1, "the rest": 8}, "shares_of_the_highest_filled_state_percent": {"S 3p": 62, "Tl 6s": 24, "Tl 6p": 7, "Ge 4s": 4, "Ge 4p": 1, "the rest": 2}, "shares_of_the_lowest_empty_state_percent": {"Tl 6p": 66, "Ge 4s": 15, "S 3p": 13, "Ge 4p": 3, "the rest": 4}}, "structure": {"cell": {"a": 23.2, "b": 3.65, "c": 7.16, "beta": 93.89}, "sites": [["Tl", "4i", 0.0095, 0, 0.2532], ["Tl", "4i", 0.1675, 0, 0.7863], ["Ge", "4i", 0.354, 0, 0.7201], ["S", "4i", 0.2072, 0, 0.2919], ["S", "4i", 0.4077, 0, 0.4815], ["S", "4i", 0.4096, 0, 0.9784]], "relaxed_in": "r²SCAN+rVV10", "starting_structure": "a calculated one from the Alexandria database"}, "ground_state": {"method": "r²SCAN+rVV10", "program": "our DFT code", "energy_above_hull_meV_per_atom": 11, "magnetic_order": "none"}, "notes_on_the_results": {"notes": ["Part of Tl 6p lies far down, among the s bands, which pull its lower mark down to −13.2 eV, and can pull its centre too, which comes out at −4.54 eV, so neither is given as a value.", "Part of Ge 4p lies far down, among the s bands, which pull its lower mark down to −13.0 eV, and can pull its centre too, which comes out at −6.53 eV, so neither is given as a value.", "The remaining notes are on the crystal's structure and ground state.", "The crystal's relaxation began in space group P-1 with 12 atoms in the primitive cell, and ended within 0.03 Å of the higher symmetry of space group C2/m.", "The crystal lies 11 meV per atom above another structure of this formula, one from the Materials Project in space group P-1."]}, "run_times": {"this_property": ["Our DFT code, r²SCAN+rVV10 single point with density of states (12 atoms, 84 k-points, 600-point k-mesh for the density of states): 61 s on 16 vCPUs (Intel Xeon)."]}}